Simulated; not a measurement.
{"formula": "FeTiO3", "space_group": "Cc", "property": "dielectric response", "method": {"name": "r²SCAN+U (U = 2.5 eV on Fe and 1.4 eV on Ti) finite displacements for the vibrations and the Born charges, by forces and Berry phases, and HSE06 perturbation theory for the electronic permittivity, at 0 K, in its magnetic order", "program": "dft", "known_error": "In our tests of this method on magnetic insulators in which HSE06 gave a value, most of them with a U, the electronic permittivity was typically 5% from the measured one (12 crystals, whose mean errors reached 10%), and the static one typically 7% (15, many measured at room temperature, whose mean errors reached 21%)."}, "notes": ["Perturbation theory here doesn't take r²SCAN with spin, so the electronic permittivity is HSE06's, on the same structure.", "The indices and the reflectance, at normal incidence, hold well below the gap and above the vibrations, and the polarisability is by Clausius and Mossotti's relation. A single permittivity is a mean over directions, and the single index and the reflectance follow from the mean electronic permittivity. The principal indices are listed lowest first, and the birefringence is their spread.", "Tensors have x along a and y in the plane of a and b, and a Born tensor is that of the atom at its site's listed position, with a row for each direction of the field. An element's sites are numbered in the structure's order.", "The listed frequencies are harmonic, at Γ and transverse, with each degenerate set given once. Stability away from Γ wasn't calculated.", "The static permittivity is for a cell that keeps its shape, so it leaves out any part from a piezoelectric strain.", "The remaining notes are on the crystal's structure and ground state.", "The measured crystal that matches it was made under high pressure, and may be only metastable at normal pressure.", "A real form can lie above another if it is made at high pressure or temperature. DFT can also misrank two forms, as r²SCAN puts rutile above anatase, and hcp Co above bcc.", "In our tests on oxides, the gap in r²SCAN with a U missed measured ones by 0.5 eV on average, and was about as often too wide as too narrow.", "r²SCAN+U can choose the wrong magnetic order, or give one to a crystal that really has none.", "With a U, an order of the d orbitals can distort a crystal far more than it really does."], "caution": "The crystal's structure or ground state is in some doubt; see the notes after the results.", "values": {"static_permittivity": 25.0, "electronic_permittivity": 5.59, "ionic_permittivity": 19.4, "refractive_index": 2.36, "principal_refractive_indices": [2.251, 2.39, 2.445], "birefringence": 0.194, "reflectance_below_the_gap": 0.164, "electronic_polarisability_Å3_per_formula_unit": 7.6, "static_permittivity_tensor": [[30.2, 0, 0.2], [0, 25.5, 0], [0.2, 0, 19.2]], "electronic_permittivity_tensor": [[5.7, 0, 0.1], [0, 5.98, 0], [0.1, 0, 5.08]], "born_charges_e": [{"site": "Fe", "mean": 2.22, "tensor": [[2.53, 0.43, -0.28], [-0.02, 2.1, -0.01], [-0.24, -0.02, 2.02]]}, {"site": "Ti", "mean": 5.67, "tensor": [[5.96, 0.68, 0.02], [-0.49, 6.03, 0.13], [-0.03, 0.1, 5.02]]}, {"site": "O1", "mean": -2.67, "tensor": [[-2.78, 0.85, 1.01], [0.78, -2.95, -0.79], [0.87, -0.57, -2.29]]}, {"site": "O2", "mean": -2.61, "tensor": [[-2.1, 0.49, 0.25], [0.56, -3.3, -1.27], [0.27, -1.15, -2.43]]}, {"site": "O3", "mean": -2.61, "tensor": [[-3.61, -0.31, -0.99], [-0.53, -1.88, -0.54], [-0.87, -0.41, -2.32]]}], "infrared_active_frequencies_cm-1": [170, 193, 201, 206, 224, 240, 244, 256, 282, 286, 298, 322, 326, 349, 366, 368, 385, 403, 431, 434, 508, 547, 554, 565, 579, 580, 757], "permittivity_that_each_adds": [0.04, 1.28, 0.46, 0.94, 0.0, 2.49, 0.06, 0.53, 2.35, 0.91, 0.77, 0.72, 1.64, 1.77, 1.87, 0.48, 0.08, 0.63, 0.1, 0.46, 0.0, 0.41, 0.53, 0.61, 0.2, 0.06, 0.0], "other_optical_frequencies_cm-1": [], "highest_polar_longitudinal_frequency_cm-1": 786}, "measured": ["Measured on FeTiO3 (ilmenite, R-3): highest zone-centre phonon 681.7 cm⁻¹ (300 K, Raman spectroscopy).", "Measured on FeTiO3 (ilmenite, R-3): refractive index 2.7 (at 589 nm, in the basal plane)."], "structure": {"cell": {"a": 8.855, "b": 5.16, "c": 5.444, "beta": 122.16}, "sites": [["Fe", "4a", 0, 0.2461, 0], ["Ti", "4a", 0.2087, 0.2448, 0.6403], ["O", "4a", 0.1236, 0.4367, 0.833], ["O", "4a", 0.2498, 0.0687, 0.3311], ["O", "4a", 0.4432, 0.3692, 0.8179]], "relaxed_in": "r²SCAN+U (U = 2.5 eV on Fe and 1.4 eV on Ti)", "starting_structure": "a measured one from the Crystallography Open Database"}, "ground_state": {"method": "r²SCAN+U", "program": "dft", "energy_above_hull_meV_per_atom": 25, "magnetic_order": "antiferromagnetic"}, "notes_on_the_results": {"notes": ["Of the 19.4 that the ions add to the mean permittivity, 2.49 comes from the vibration at 240 cm⁻¹ (kinetic energy 73% O and 19% Fe), 2.35 from that at 282 cm⁻¹ (58% O and 35% Ti) and 1.87 from that at 366 cm⁻¹ (86% O). The lowest vibration that adds 0.1 or more is at 193 cm⁻¹ (80% Fe and 12% O), and adds 1.28. The polar vibrations' mean frequency, weighted by what each adds and taken over inverse squares, is 285 cm⁻¹.", "The lowest optical vibration's kinetic energy is 86% Fe and 13% Ti, and the highest one's 97% O.", "For comparison, the crystal was relaxed again and calculated wholly in PBEsol, with a U of 3.5 eV on Fe. Its volume there is 1.3% smaller. Its gap on the k-mesh is then 1.62 eV. That gives a mean electronic permittivity of 6.86 and a static one of 27.8, with the lowest vibration at 165 cm⁻¹. That relaxation, and any run in PBEsol with phonons or Berry phases, count in this record's times, but not in its values.", "The remaining notes are on the crystal's structure and ground state.", "The crystal's relaxation began in space group R3c with 10 atoms in the primitive cell, and didn't keep that symmetry.", "The crystal lies 25 meV per atom above another structure of this formula, one from the Materials Project in space group P-1."]}, "run_times": {"this_property": ["r²SCAN+U finite-difference Γ-point phonons with their ground state (10 atoms, 135 k-points, spin-polarised): 8.4 min on 16 vCPUs (AMD EPYC).", "r²SCAN+U single point with Berry-phase polarisation, 31 runs (10 atoms, 6×6×6 k-mesh, spin-polarised): 17 to 31 s each on 16 vCPUs (AMD EPYC), summing to 13 min.", "HSE06 single point (10 atoms, 48 k-points, spin-polarised): 4.2 min on 16 vCPUs (AMD EPYC).", "HSE06 DFPT permittivity and Born charges with their ground state (10 atoms, 48 k-points, further k-points of its own for the field's response, spin-polarised): 4.1 min on 16 vCPUs (AMD EPYC).", "PBEsol+U single point, 4 runs (10 atoms, spin-polarised): from 8 s (48 k-points, light settings) to 22 s (96 k-points) on 4 vCPUs (Intel Xeon), summing to 58 s.", "PBEsol+U search for the lowest filling of the orbitals, 2 runs (10 atoms, 3×3×3 k-mesh, spin-polarised, light settings): 13 to 20 s each on 4 vCPUs (Intel Xeon).", "PBEsol+U relaxation (10 atoms, 96 k-points, spin-polarised, 9 steps): 62 s on 4 vCPUs (AMD EPYC).", "PBEsol+U relaxation (10 atoms, 384 k-points, spin-polarised, 2 steps): 25 s on 16 vCPUs (AMD EPYC).", "PBEsol+U single point with band energies, 3 runs (10 atoms, 384 k-points, spin-polarised): from 30 s (bands at 75 k-points) to 83 s (bands at 262 k-points) on 4 vCPUs, summing to 2.8 min.", "PBEsol+U DFPT Γ-point phonons, permittivity and Born charges with their ground state (10 atoms, 144 k-points, 384-point k-mesh for the field's response in a reduced basis, 768-point k-mesh for the sum of the electric susceptibility, spin-polarised): 7.7 min on 16 vCPUs (AMD EPYC).", "Together these used 10 vCPU-hours."]}}